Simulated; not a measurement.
{"material": "amorphous SiO₂/largely crystalline HfO₂ with an oxide layer of 75% Sc and 25% C", "family": "dipole layers between amorphous silica and largely crystalline hafnia", "design": {"dopant": "Sc", "codopant": "C", "share": 25}, "added_cations_1e14_per_cm2": {"C": 1.81, "Sc": 5.44}, "method": "Learned potentials made this structure. NEP89 quenched the two films, and PET-MAD relaxed them, and then, with every mass set to 25 u, melted the middle of the stack at 5000 K, held it at 3200 K for 4.5 ps, cooled it to 1400 K in 9 ps and then to 100 K, and relaxed it. r²SCAN at 500 eV (PAW, Γ point, dipole correction) then relaxed it for up to 12 steps, towards 0.12 eV/Å. Atoms tagged 0 stayed where the potentials put them, and those tagged 2 moved as one body. The undoped stacks' and crystalline oxides' values were calculated beforehand in the DFT code, with the same PAW files. A threshold shift is the vacuum step of a blank, which is the same stack with a layer of HfO₂, less this stack's. In trials with C alone, no chain of bonds joined the silica to the hafnia in 12 of 16 cells. The shift of such a cell is that of two separate faces with the oxide between them, and not of a bonded gate stack. About half of the carbon was free CO₂.", "check_against_measurements": "This method missed its check: for six elements, differences between mean shifts were 0.32 V off, where 0.25 was allowed and predicting no change gives 0.44. That supports a large change's direction, and not its size. The other quantities are unchecked. No measured shift was compared for C. Measured with Sc alone, in other stacks: −0.05 V for a whole film of its oxide, with fixed charge taken out (Adachi et al., ECS Transactions 11(4), 157, 2007).", "limits": "There is no silicon channel, gate metal or fixed charge, and the layer was put at the interface by hand. The potentials have no explicit long-range electrostatics. PET-MAD's energies favour large dipoles more than r²SCAN's do, so it probably exaggerates differences between layers. The slab's free faces can set its gap. The melt's height is fixed by an assumed volume for each oxide, which the added thickness mostly repeats.", "note": "This is one small glass. Its step scatters from glass to glass by 0.6 to 1.2 V, depending on the layer, so only the mean of many is a prediction. A state's shares are as the DFT code divides it among the atoms, and another division would give other shares.", "zero_of_the_shifts": "The blank only adds HfO₂ to HfO₂, which should shift nothing, yet its vacuum step lies 0.26 ± 0.05 V from that of the stack with no layer, for an unknown cause. So the zero of these shifts is unsure by about that much, and those from the blank were mostly more negative than the measured ones. This layer's mean shift is negative from the blank and positive from the stack with no layer, so the calculation doesn't show which way it moves a threshold.", "threshold_shift_of_all_cells_V": {"mean": -0.112, "standard_error": 0.085, "cells": 128, "mean_from_the_stack_with_no_layer": 0.152}, "r2SCAN": {"vacuum_step_hafnia_less_silica_eV": -1.412, "slab_gap_eV": 4.43, "highest_filled_state_shares": {"Si": 0.01, "O": 0.93, "Hf": 0.03, "Sc": 0.03, "C": 0.0}, "lowest_empty_state_shares": {"Si": 0.0, "O": 0.4, "Hf": 0.6, "Sc": 0.0, "C": 0.0}, "threshold_shift_V": -0.193, "largest_force_left_eV_per_angstrom": 0.85, "dopants": {"C": {"effective_coordination_number": 2.48, "oxygen_bond_angstrom": 1.219, "share_of_its_oxygens_on_Si": 0.2, "share_of_its_oxygens_on_Hf": 0.4}, "Sc": {"effective_coordination_number": 4.36, "oxygen_bond_angstrom": 2.037, "share_of_its_oxygens_on_Si": 0.55, "share_of_its_oxygens_on_Hf": 0.59}}, "Si_O_Si_bridges": 40, "oxygens_on_one_Si": 16, "O_O_bonds": 0}, "structure_from_the_learned_potentials": {"cell_angstrom": [10.5, 10.5, 29.0], "elements": "Si Si O O Si O O Si O Si Si Si O O O O Si Si O O O O Si O O O O O Si O Si O O O O O Si O Si O Si O O O O O O O O O Si O Si Si Si Si O Si O O O O O Si Si O O O O O O Si O Hf O Hf O O O O O O O O O Hf O Hf Hf O O O O O O Hf Hf O Hf Hf O O O O O O Hf Hf O Hf Hf Hf O O Hf O Hf O O Hf O Hf O O Hf Hf O Hf O O O O O O Hf O O O O Hf O Hf O O O Sc O O Sc O Sc Sc O O O Sc C O O O Sc C O O O", "tags": "011000010001101000101101010110100101011010111000000101110001111011010101222121111121211212211212111121122221112122212222222212112221112211221111111111111111111111111", "positions_angstrom": [[4.136, 7.156, 6.3], [6.033, 7.357, 12.275], [8.911, 5.365, 10.568], [8.192, 3.64, 8.618], [0.783, 10.255, 5.952], [3.46, 0.611, 8.984], [5.888, 6.121, 8.518], [3.692, 8.63, 11.495], [10.328, 5.417, 7.897], [1.398, 2.364, 6.445], [1.23, 7.497, 5.871], [9.841, 8.791, 15.863], [3.052, 7.082, 17.198], [1.045, 3.868, 6.021], [3.031, 2.511, 10.492], [9.166, 0.664, 8.817], [3.33, 0.616, 7.376], [4.938, 7.411, 8.915], [2.517, 0.055, 19.205], [4.761, 0.127, 6.837], [7.699, 9.912, 18.613], [1.3, 5.039, 16.584], [5.347, 4.935, 7.496], [6.162, 10.048, 16.438], [4.253, 4.158, 8.406], [8.664, 1.77, 14.055], [7.31, 9.97, 7.053], [1.103, 6.505, 10.022], [8.67, 6.98, 10.625], [4.71, 5.647, 6.181], [8.788, 3.83, 10.096], [0.608, 2.029, 7.826], [0.932, 1.259, 5.316], [1.029, 0.729, 10.161], [3.703, 7.352, 7.859], [5.297, 3.618, 10.974], [5.804, 9.42, 7.121], [7.078, 7.294, 10.969], [4.199, 6.126, 16.647], [8.168, 1.87, 6.671], [10.457, 1.587, 9.241], [9.794, 10.191, 6.548], [0.499, 7.723, 16.165], [8.473, 10.41, 12.212], [3.106, 5.124, 10.698], [0.265, 6.257, 5.428], [1.03, 7.616, 7.5], [5.348, 8.243, 6.053], [2.071, 10.156, 6.97], [5.714, 8.797, 8.625], [7.937, 3.423, 7.045], [10.139, 2.921, 10.1], [8.584, 0.428, 7.295], [2.67, 0.922, 10.328], [3.926, 3.868, 10.098], [1.989, 6.137, 11.389], [6.418, 3.913, 6.868], [10.377, 4.962, 6.334], [2.784, 7.264, 5.443], [4.232, 7.658, 10.304], [9.483, 7.638, 11.877], [7.839, 3.131, 11.171], [3.141, 10.18, 11.304], [0.256, 6.779, 8.665], [7.637, 0.835, 13.203], [6.939, 7.275, 13.652], [2.973, 2.084, 6.747], [9.359, 7.506, 9.223], [0.846, 8.879, 5.101], [1.308, 5.476, 12.69], [8.918, 4.305, 6.09], [6.47, 3.176, 12.01], [3.598, 0.316, 23.835], [10.217, 7.313, 22.372], [6.084, 2.064, 22.072], [3.603, 5.673, 19.76], [6.081, 5.563, 22.079], [10.013, 7.254, 20.327], [4.405, 3.796, 20.216], [9.945, 2.149, 17.98], [10.424, 3.223, 15.155], [5.134, 9.041, 18.361], [0.832, 9.062, 22.079], [9.915, 5.659, 18.14], [0.83, 5.564, 22.085], [0.817, 0.557, 18.098], [6.954, 4.261, 16.183], [2.304, 2.064, 23.464], [3.681, 8.951, 19.754], [8.846, 3.812, 23.84], [8.807, 2.069, 21.876], [1.597, 1.091, 16.385], [4.688, 2.068, 18.062], [3.56, 2.071, 21.88], [4.899, 0.39, 20.205], [10.217, 3.813, 22.369], [0.577, 3.923, 18.098], [0.778, 0.521, 13.321], [6.133, 3.701, 17.897], [3.494, 1.984, 19.703], [6.082, 9.062, 22.076], [5.647, 6.896, 16.375], [2.325, 7.547, 19.585], [3.558, 9.061, 21.883], [3.595, 3.813, 23.838], [8.804, 5.562, 21.883], [2.303, 5.562, 23.468], [8.736, 5.682, 19.739], [1.773, 2.442, 18.905], [9.168, 8.987, 19.685], [2.303, 9.062, 23.467], [6.813, 8.161, 17.432], [8.846, 0.316, 23.83], [8.844, 7.313, 23.842], [7.552, 9.062, 23.464], [7.798, 7.414, 19.006], [10.22, 0.314, 22.363], [6.405, 3.812, 23.89], [3.555, 5.562, 21.882], [7.554, 2.064, 23.46], [3.594, 7.312, 23.837], [4.97, 0.314, 22.365], [6.407, 0.315, 23.89], [1.155, 3.812, 23.896], [5.978, 0.478, 18.41], [7.552, 5.562, 23.467], [4.556, 5.119, 17.939], [0.164, 1.256, 14.999], [1.157, 0.314, 23.89], [1.154, 7.315, 23.899], [6.404, 7.314, 23.892], [9.862, 8.858, 14.2], [9.883, 10.352, 16.32], [3.048, 2.514, 13.997], [4.966, 3.813, 22.364], [8.806, 9.059, 21.882], [9.862, 3.864, 20.115], [7.131, 4.69, 19.218], [0.832, 2.065, 22.076], [4.967, 7.311, 22.366], [6.366, 1.628, 12.551], [1.147, 6.957, 17.94], [4.798, 7.24, 20.298], [9.962, 0.37, 20.154], [8.38, 8.118, 16.16], [8.904, 2.1, 19.725], [7.14, 2.087, 18.816], [2.434, 7.686, 11.945], [8.316, 3.666, 14.83], [6.655, 1.601, 15.866], [0.828, 4.947, 14.637], [8.869, 7.166, 13.781], [6.75, 4.042, 13.379], [6.932, 10.382, 14.412], [0.213, 8.982, 18.409], [5.73, 5.57, 14.362], [6.598, 0.401, 15.56], [5.083, 8.71, 12.35], [3.969, 0.431, 14.434], [5.102, 6.084, 12.558], [10.264, 9.668, 12.38], [3.505, 1.47, 14.221], [1.813, 5.148, 19.137], [3.999, 5.307, 15.281], [9.339, 5.4, 14.416]]}, "structure_after_r2SCAN": {"cell_angstrom": [10.5, 10.5, 29.0], "elements": "Si Si O O Si O O Si O Si Si Si O O O O Si Si O O O O Si O O O O O Si O Si O O O O O Si O Si O Si O O O O O O O O O Si O Si Si Si Si O Si O O O O O Si Si O O O O O O Si O Hf O Hf O O O O O O O O O Hf O Hf Hf O O O O O O Hf Hf O Hf Hf O O O O O O Hf Hf O Hf Hf Hf O O Hf O Hf O O Hf O Hf O O Hf Hf O Hf O O O O O O Hf O O O O Hf O Hf O O O Sc O O Sc O Sc Sc O O O Sc C O O O Sc C O O O", "tags": "011000010001101000101101010110100101011010111000000101110001111011010101222121111121211212211212111121122221112122212222222212112221112211221111111111111111111111111", "positions_angstrom": [[4.136, 7.156, 6.3], [6.06, 7.392, 12.119], [8.92, 5.421, 10.484], [8.192, 3.64, 8.618], [0.783, 10.255, 5.952], [3.46, 0.611, 8.984], [5.888, 6.121, 8.518], [3.685, 8.661, 11.473], [10.328, 5.417, 7.897], [1.398, 2.364, 6.445], [1.23, 7.497, 5.871], [10.199, 8.543, 15.659], [3.251, 6.952, 17.186], [1.045, 3.868, 6.021], [2.957, 2.53, 10.458], [9.166, 0.664, 8.817], [3.33, 0.616, 7.376], [4.938, 7.411, 8.915], [2.604, -0.327, 18.581], [4.761, 0.127, 6.837], [7.81, 9.597, 18.01], [1.694, 4.938, 16.304], [5.347, 4.935, 7.496], [6.218, 9.521, 15.757], [4.253, 4.158, 8.406], [8.792, 1.802, 13.817], [7.31, 9.97, 7.053], [1.131, 6.537, 9.992], [8.676, 7.038, 10.531], [4.71, 5.647, 6.181], [8.836, 3.874, 10.063], [0.608, 2.029, 7.826], [0.932, 1.259, 5.316], [1.024, 0.694, 10.12], [3.703, 7.352, 7.859], [5.28, 3.477, 10.892], [5.804, 9.42, 7.121], [7.088, 7.397, 10.82], [4.17, 5.943, 16.297], [8.168, 1.87, 6.671], [10.45, 1.586, 9.235], [9.794, 10.191, 6.548], [0.736, 7.27, 15.743], [8.857, 10.46, 11.909], [3.132, 5.135, 10.651], [0.265, 6.257, 5.428], [1.03, 7.616, 7.5], [5.348, 8.243, 6.053], [2.071, 10.156, 6.97], [5.714, 8.797, 8.625], [7.937, 3.423, 7.045], [10.171, 2.941, 10.079], [8.584, 0.428, 7.295], [2.651, 0.933, 10.313], [3.909, 3.848, 10.064], [2.019, 6.158, 11.335], [6.418, 3.913, 6.868], [10.377, 4.962, 6.334], [2.784, 7.264, 5.443], [4.188, 7.7, 10.27], [9.488, 7.662, 11.776], [7.892, 3.203, 11.152], [3.122, 10.199, 11.297], [0.256, 6.779, 8.665], [7.918, 0.798, 12.873], [6.935, 7.204, 13.494], [2.973, 2.084, 6.747], [9.374, 7.552, 9.141], [0.846, 8.879, 5.101], [1.312, 5.492, 12.596], [8.918, 4.305, 6.09], [6.479, 3.045, 11.891], [3.722, -0.025, 23.251], [10.342, 6.972, 21.787], [6.208, 1.723, 21.487], [3.611, 5.372, 19.235], [6.206, 5.222, 21.494], [10.175, 6.908, 19.68], [4.554, 3.439, 19.595], [9.925, 1.84, 17.46], [10.416, 3.3, 15.264], [5.316, 8.724, 17.834], [0.957, 8.721, 21.495], [9.979, 5.23, 17.536], [0.954, 5.223, 21.5], [0.875, 0.309, 17.694], [6.968, 3.945, 16.054], [2.429, 1.724, 22.879], [3.769, 8.564, 19.139], [8.97, 3.472, 23.256], [8.931, 1.728, 21.291], [1.686, 1.323, 16.133], [4.703, 1.698, 17.498], [3.684, 1.73, 21.295], [4.948, 0.015, 19.625], [10.342, 3.473, 21.784], [0.73, 3.533, 17.444], [0.924, 0.549, 13.162], [6.066, 3.394, 17.703], [3.565, 1.594, 19.162], [6.207, 8.722, 21.492], [5.701, 6.566, 16.026], [2.313, 7.2, 19.384], [3.682, 8.721, 21.298], [3.72, 3.472, 23.253], [8.928, 5.222, 21.299], [2.428, 5.221, 22.884], [8.859, 5.299, 19.183], [1.762, 2.097, 18.604], [9.198, 8.652, 19.135], [2.428, 8.721, 22.882], [6.947, 7.833, 16.944], [8.97, -0.025, 23.246], [8.969, 6.972, 23.257], [7.677, 8.721, 22.88], [7.903, 7.07, 18.512], [10.345, -0.027, 21.778], [6.529, 3.471, 23.305], [3.679, 5.222, 21.297], [7.679, 1.724, 22.876], [3.719, 6.972, 23.252], [5.095, -0.027, 21.781], [6.532, -0.026, 23.305], [1.279, 3.471, 23.311], [6.068, 0.165, 17.728], [7.677, 5.221, 22.882], [4.491, 4.756, 17.413], [0.227, 1.312, 14.783], [1.282, -0.026, 23.305], [1.279, 6.975, 23.315], [6.529, 6.973, 23.308], [10.236, 8.681, 13.985], [10.267, 10.172, 15.936], [2.762, 2.701, 13.85], [5.091, 3.472, 21.78], [8.931, 8.719, 21.297], [9.965, 3.526, 19.575], [7.192, 4.35, 18.946], [0.957, 1.724, 21.492], [5.092, 6.97, 21.781], [6.55, 1.452, 12.282], [1.173, 6.581, 17.72], [4.899, 6.893, 19.702], [10.076, 0.028, 19.553], [8.65, 7.958, 15.8], [8.936, 1.813, 19.19], [7.095, 1.73, 18.476], [2.409, 7.731, 11.91], [8.353, 3.649, 14.707], [6.928, 1.053, 15.716], [0.839, 5.142, 14.52], [8.883, 7.18, 13.68], [6.613, 3.853, 13.302], [7.308, 10.17, 13.972], [0.17, 8.61, 17.73], [5.654, 5.505, 14.024], [6.835, -0.038, 15.133], [5.078, 8.715, 12.318], [4.179, 0.914, 14.355], [5.151, 6.078, 12.23], [10.58, 9.571, 12.223], [3.456, 1.798, 14.129], [1.797, 4.802, 18.749], [3.831, 5.44, 14.809], [9.291, 5.35, 14.165]]}, "run_times": ["melt and quench of 2 cells with the learned potential PET-MAD, 64 runs (165 atoms): 2,082 to 5,912 s each on 4 vCPUs (AMD EPYC, Intel Xeon).", "r²SCAN relaxation, 128 runs (165 atoms): 123 to 1,053 s each on 16 vCPUs (AMD EPYC, Intel Xeon).", "HSE06 single point, 4 runs (165 atoms): 531 to 640 s each on 16 vCPUs (AMD EPYC, Intel Xeon)."]}